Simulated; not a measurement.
{"formula": "ZrVMn4", "space_group": "R3m", "property": "magnetic ground state among collinear orders", "method": {"name": "r²SCAN", "program": "dft", "known_error": "On metals of V to Ni other than oxides and halides in our tests, it told rightly whether a magnet has a net moment or is an antiferromagnet in 82 of 96, made strong magnets' net moments 14% too large on average, and gave moments to 13 of 22 that have no magnetic order. Its competing phases and elements may have used any of our builds. Put on one zero, their energies agreed within 0.13 meV per atom in nine of ten, but about one magnetic run in fifty ended in another state."}, "notes": ["The moments are spins alone, and a site's is that within a sphere whose radius is about 0.4 of its atom's shortest bond.", "A label such as Mn2 counts that element's sites, in the structure's order.", "The polarisation is averaged over about 0.1 eV.", "Moments that are too large can reverse the polarisation's sign, as they do in iron.", "In our tests r²SCAN made most magnetic metals' net moments too large, a few by over half. A weak moment can be several times too large, and even a large one may not be real.", "r²SCAN's large moments on Mn made several metals' volumes over 5% too large in our tests."], "caution": "Some of these results are doubtful; see the notes after them.", "structure": {"cell": {"a": 5.162, "c": 11.908}, "sites": [["Zr", "3a", 0, 0, 0], ["V", "3a", 0, 0, 0.2552], ["Mn", "3a", 0, 0, 0.6282], ["Mn", "9b", 0.1668, 0.8332, 0.4617]], "relaxed_in": "r²SCAN", "starting_structure": "a calculated one from the Alexandria database"}, "values": {"magnetic_order": "ferrimagnetic", "kind_of_order_is_decided_in_this_method": true, "net_moment_μB_per_formula_unit": 3.93, "magnetisation_T": 0.5, "site_moments_μB": {"Zr": -0.29, "V": -2.23, "Mn2": 3.2, "Mn1": -2.81}, "spin_polarisation_at_fermi_level_percent": 19, "list_of_orders": [{"order": "spins opposed in 1/3 of the Mn–Mn pairs at 2.53 Å and 2/3 of the Mn–V pairs at 2.97 Å", "energy_meV_per_magnetic_atom": -32}, {"order": "the ground state's order (spins opposed in half of the Mn–Mn pairs at 2.53 Å and 3/4 of the Mn–V pairs at 2.97 Å)", "energy_meV_per_magnetic_atom": -22}, {"order": "Mn opposed to V (spins opposed in none of the Mn–Mn pairs at 2.53 Å and all of the Mn–V pairs at 2.97 Å)", "energy_meV_per_magnetic_atom": 0}]}, "ground_state": {"method": "r²SCAN", "program": "dft", "energy_above_hull_meV_per_atom": 141}, "notes_on_the_results": {"notes": ["By their coarse meshes of k-points, the list's energies can be several meV off.", "The crystal's relaxation began in space group F-43m with 6 atoms in the primitive cell, and didn't keep that symmetry.", "Spins are opposed in all of the Mn1–Mn2 pairs at 2.48 Å and in none of the Mn2–Mn2 pairs at 2.58 Å.", "This is the lowest state found from 23 collinear starts. The list's distances and energies, per V or Mn atom, are from rougher runs with fewer k-points, on one structure from earlier in the search, far from the final one. With the two compared states relaxed and with the full k-points, this state lies 71 meV per V or Mn atom below the state that parallel spins led to. The order that is lowest in the list has no final run to set against this one, so the pattern of the opposed spins is in doubt. Some spins of a parallel start turned over by themselves, so there is no relaxed parallel state to compare with. The list leaves out further states, from +4.9 up.", "This order ends lower than in the list, after a relaxation that strains the crystal by up to 4.1%."]}}